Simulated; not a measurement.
{"series": "recombinative desorption, as the face changes (reaction: Br* + H* → HBr(g); crystal: 4H-SiC; cover of the other sites: H; site: an atom of a step's edge and the lower terrace's nearest)", "what_changes": "the face", "about": "These values are gathered from the members' own records, and the series may have further members that aren't given here. A pair of members is compared in the methods that have both. The methods disagree on it if two put it in opposite orders, each by more than any stated margin, and it's otherwise too close to tell if one is within that margin. Signs are counted likewise. A percentage is null where the mean size is within the margin. Agreement between methods doesn't show that they're right.", "quantities": [{"quantity": "the reaction energy, in eV", "methods_and_checks": ["Plane-wave PAW DFT on slabs in the DFT code, with no zero-point terms. A learned potential proposed the structures, r²SCAN+rVV10 converged them, and any other method is a single point on those. This sort of step missed our check against measurements. Against 6 measured barriers to the desorption of H₂ from Si, Ge and diamond, and of HCl and HBr from Ge, with zero-point terms added and the lowest of our mechanisms for each, r²SCAN+rVV10 was off by 0.33 eV on average (15% of their mean size), and too high in 4. On the same structures the error was 0.34 eV (15%) in HSE06-D3(BJ), 0.43 eV (19%) in rev-vdW-DF2, 0.49 eV (21%) in RPBE. Of 8 differences over 0.3 eV between those cases, r²SCAN+rVV10 had the right sign in 8, and was off by 0.63 eV (39%) on average. Most of the references rest on desorption peaks with an assumed prefactor, and are uncertain by about 15%. The largest misses, on diamond, are each for one mechanism. RPBE has no dispersion term, so can put a state that dispersion binds, as it does a large adsorbed molecule, far too high. The methods' agreement is therefore also counted without it."], "members": [{"member": "(000-1) with bilayer steps, at an atom of a step's edge and the lower terrace's nearest (Si–Br and C–H)", "note": "Its own record lists a doubt.", "r²SCAN+rVV10": 4.56, "HSE06-D3(BJ)": 4.85, "rev-vdW-DF2": 4.43, "RPBE": 3.84}, {"member": "(0001) with bilayer steps, at an atom of a step's edge and the lower terrace's nearest (C–Br and Si–H)", "note": "Its own record lists a doubt.", "r²SCAN+rVV10": 2.57, "HSE06-D3(BJ)": 2.88, "rev-vdW-DF2": 2.63, "RPBE": 1.91}], "agreement": {"margin": 0.03, "all methods but RPBE": {"on_each_member's_sign": {"agree": 2, "disagree": 0}, "on_each_pair's_order": {"agree": 1, "disagree": 0}}, "all methods": {"on_each_member's_sign": {"agree": 2, "disagree": 0}, "on_each_pair's_order": {"agree": 1, "disagree": 0}}, "HSE06-D3(BJ) against r²SCAN+rVV10": {"on_each_member's_sign": {"agree": 2, "disagree": 0}, "on_each_pair's_order": {"agree": 1, "disagree": 0}, "mean_difference": 0.3, "mean_absolute_difference_as_percent_of_the_mean_size": 8.4, "mean_absolute_difference_in_changes_between_members_as_percent_of_their_mean_size": 1.0}, "rev-vdW-DF2 against r²SCAN+rVV10": {"on_each_member's_sign": {"agree": 2, "disagree": 0}, "on_each_pair's_order": {"agree": 1, "disagree": 0}, "mean_difference": -0.035, "mean_absolute_difference_as_percent_of_the_mean_size": 2.7, "mean_absolute_difference_in_changes_between_members_as_percent_of_their_mean_size": 9.5}, "RPBE against r²SCAN+rVV10": {"on_each_member's_sign": {"agree": 2, "disagree": 0}, "on_each_pair's_order": {"agree": 1, "disagree": 0}, "mean_difference": -0.69, "mean_absolute_difference_as_percent_of_the_mean_size": 19.4, "mean_absolute_difference_in_changes_between_members_as_percent_of_their_mean_size": 3.0}}}]}